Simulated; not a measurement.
{"formula": "Sm2CoScO6", "space_group": "P2_1/c", "property": "point defect", "of": {"defect": "Zr on Sc's site"}, "method": {"name": "r²SCAN supercell at one k-point, searched from several starting structures in PBEsol, corrected for its size, and set against HSE06's band edges", "program": "VASP 6.6.1, with our DFT code for the band edges and the permittivity, and pydefect 0.10.1 for the correction"}, "notes": ["Charges from +1 to −1 were calculated, in a supercell of 80 atoms whose images lie 10.8 Å apart. There, at one mean-value k-point, away from Γ, VASP relaxed ten defect structures with PBEsol, and then, with r²SCAN, the best at each charge that the defect held. A relaxation stops, often at its first step in the second functional, once it is predicted to gain under 4 meV more in the first or 8 meV in the second, and that gain is counted. One that runs out of steps may have up to 50 meV left. The size correction (after Kumagai and Oba) uses a static permittivity of 17.7 to 19.8 by axis.", "Aligned by the mean electrostatic potential, HSE06's valence-band top lies 1.56 eV below r²SCAN's, and its conduction-band bottom 0.74 eV above r²SCAN's, whose gap is 2.01 eV with the supercell's settings. The 4f electrons of Sm are held in the core, so any band edge, level or trapping that they would bring is left out. Unless it is said below, a deep level stays put while those edges move, so its depth changes by that edge's shift.", "Only the nearest neighbours are listed, so longer bonds may be left out. The host's Co may turn high-spin beside a defect, which wasn't sought, so lower states may have been missed. HSE06 may make the gap of a non-magnetic compound of Co far too wide, as it does pyrite's by over 1 eV, so levels may lie nearer one edge or both than is given. The edges' error also passes into the formation energies of charged states, and of those with a shallow or localised carrier.", "The remaining notes are on the crystal's structure and ground state.", "Sm is calculated as trivalent, with its 4f electrons held in the core, so their moment and levels are left out. Its PAW file is pslibrary's, regenerated with an added f projector that was set by agreement with VASP.", "Sm's empty 4f level may really lie below the conduction band, and narrow the gap.", "The gap in r²SCAN is usually too narrow, unless a real 4f level lies inside it."], "caution": "Some of these results are doubtful; see the notes after them.", "structure": {"cell": {"a": 5.378, "b": 5.567, "c": 9.348, "beta": 124.58}, "sites": [["Sm", "4e", 0.2346, 0.0569, 0.7495], ["Co", "2a", 0, 0, 0], ["Sc", "2d", 0.5, 0, 0.5], ["O", "4e", 0.143, 0.2135, 0.4504], ["O", "4e", 0.2396, 0.6965, 0.4523], ["O", "4e", 0.3322, 0.0264, 0.2398]], "relaxed_in": "r²SCAN", "starting_structure": "a calculated one from the Alexandria database"}, "values": {"host_band_gap_eV": 4.3, "stable_charges": [1, 0], "further_charges_may_be_stable": true, "transition_levels": [{"charges": "+1/0", "above_valence_band_eV": null, "below_conduction_band_eV": null}], "formation_energy_with_fermi_level_at_valence_band_top_eV": {"+1": -1.9, "0": null}, "formation_energy_with_fermi_level_in_mid_gap_eV": 0.25, "growth_for_these_energies": {"favours_the_defect": "most", "chemical_potentials_from_elements_at_0_K_eV": {"Zr": -7.28, "Sc": -6.63}, "in_equilibrium_with": ["the phases into which the crystal would decompose, in its place", "solid SmCoO₃ from the Materials Project", "solid SmScO₃ from the Materials Project", "solid Co₃O₄ from the Materials Project", "solid Sm₂O₃ from the Materials Project", "solid Sm₄Zr₃O₁₂ (structure by analogy)"]}, "unpaired_electrons": {"+1": 0, "0": 1}}, "ground_state": {"method": "r²SCAN", "program": "our DFT code", "energy_above_hull_meV_per_atom": 9, "magnetic_order_without_4f_moments": "none"}, "notes_on_the_results": {"notes": ["It isn't clear whether one of its orbitals shifts with a band edge from r²SCAN to HSE06, which leaves its donor level (between 0.21 and 0.95 eV below the conduction-band bottom) unsettled.", "At a charge of +1, it has 6 O at 2.07 Å, where Sc had 6 O at 2.07 Å. At a charge of 0, with one unpaired electron and 69% of the atoms' spin on two Co, it has 6 O at 2.03 to 2.08 Å, where Sc had 6 O at 2.07 Å.", "These energies put the crystal 9 meV per atom above its competing phases of other formulas, which is within the functional's error, so it is taken as level with them, which narrows the chemical potentials' range or fixes them.", "At a charge of 0 the defect can capture a hole from the valence-band top, which frees 3.35 eV. Its luminescence isn't settled, since its level (+1/0) turns on whether one of its orbitals moves with a band edge, which is in doubt, so these numbers are only for information. The atoms then move, by 1.0 amu^½ Å in mass-weighted distance, and give 0.44 eV to phonons, so the emission peaks at 2.91 eV. Of that relaxation, 0.20 eV is the correction for the cell's size, mostly for the ions' polarisation beyond it. The motion and its forces are only those within the cell. By the forces that set off that motion, the phonons' mean energy is 73 meV, and so the Huang–Rhys factor is 6.0. That makes the band 0.42 eV wide at half its height in the cold, and 0.45 eV at 300 K. The two states' parabolas cross 4.8 eV up, which is the classical barrier to capture without light. Any error in HSE06's gap passes into these energies.", "Where Zr has a partly filled d or f shell, its levels are less sure, since r²SCAN misplaces such a shell. This method has missed carriers that trap themselves on low-spin Co in its oxides, so it may miss one on Co here, and a level near a band edge may in truth be deeper. At a charge of −1 the extra electrons spread widely from each of the search's usual starting structures that settled in PBEsol, whose conduction band lies too low. So four distorted starting structures were relaxed again at a k-point where that band lies 0.20 eV higher. None gave a settled structure with those electrons localised in the gap. A DX centre isn't ruled out.", "These numbers aren't settled, and are only for information. With the Fermi level at the valence-band top, the formation energy came out at 1.45 eV at a charge of 0. Counted from the valence-band top, the runs put the level (+1/0) at 3.35 eV.", "O₂ is taken as no richer than at 1000 K and 1 bar, and all else is at 0 K. With the Fermi level less than 1.90 eV above the valence-band top its energy is below zero, so it would form until it had pushed the Fermi level back."], "on_the_method": {"known_error": "Twenty donors' levels were 0.15 eV from measured ones on average, but the seven deeper than 0.1 eV were 0.4 off and the worst 1.4; formation energies were 0.5 eV off for Schottky and Frenkel pairs, nearly all in halides, and a like calculation of neutral oxygen vacancies was 0.8 eV off."}}, "run_times": {"this_property": ["Our DFT code, r²SCAN single point (20 atoms, 36 k-points): 12 s on 4 vCPUs (Intel Xeon).", "Our DFT code, HSE06 single point with band energies (20 atoms, 54 k-points, bands at 3 k-points): 1.9 min on 16 vCPUs (AMD EPYC).", "Our DFT code, r²SCAN single point with band energies (20 atoms, 90 k-points, bands at 4 k-points): 24 s on 4 vCPUs (Intel Xeon).", "Our DFT code, r²SCAN DFPT Γ-point phonons, permittivity and Born charges with their ground state (20 atoms, 72 k-points, 288-point k-mesh for the field's response in a reduced basis): 17 min on 16 vCPUs (Intel Xeon).", "pydefect, finite-size charge corrections, 11 runs: 2 to 4 s each on 4 vCPUs (AMD EPYC), summing to 30 s.", "Its runs, timed or not, include those on the perfect crystal, and any on an element, but not those behind its hull of competing phases."]}}